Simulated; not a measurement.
{"formula": "TiPd12In3", "space_group": "P4/mmm", "property": "optical response and colour of a metal", "method": {"name": "r²SCAN", "program": "dft", "known_error": "In our tests on 21 metals, its reflectance near 633 nm missed the measured one by 4 percentage points in the median, but by 19 to 28 in copper, TiN and AuAl₂, and in an earlier test by 38 in VN."}, "notes": ["The spectrum is that of independent particles, without local fields or spin–orbit coupling. The free electrons' damping isn't calculated, but taken as 0.1 eV. The transitions between bands are smeared by 0.1 eV, and their lifetimes, which would smooth peaks and dips, are left out.", "A reflectance is a flat surface's at normal incidence, and the colour is that of its mirror reflection in daylight. They and ε are means over polarisations. The film is free-standing and has that mean ε, and the sunlight is AM1.5G. The sphere is far smaller than the wavelength, and a value for a range is a mean over photon energy.", "The lowest plasmon is taken as the first energy at which ε₁ rises through zero with an ε₂ under 2, or under 5 if that zero is sharp."], "values": {"unscreened_plasma_energy_of_free_electrons_eV": 3.58, "least_unscreened_plasma_energy_over_polarisations_eV": 2.25, "polarisation_of_plasmon_and_onset": "across c", "lowest_plasmon_eV": null, "interband_onset_eV": null, "reflectance_percent": {"450 nm": 59, "550 nm": 67, "633 nm": 69, "650 nm": 69}, "permittivity_at_633_nm": {"ε1": -13, "ε2": 33}, "interband_ε2": {"0.5 eV": 70, "0.75 eV": 41, "1 eV": 29, "1.25 eV": 33, "1.5 eV": 43, "2 eV": 30, "3 eV": 15, "5 eV": 5.3}, "plasmonic_quality_−ε1/ε2_at_633_nm": 0.39, "colour_CIELAB": {"L*": 85, "a*": 0, "b*": 6, "C*": 6}, "sunlight_absorbed_by_an_opaque_piece_percent": 36, "daylight_through_a_10_nm_film_percent": 18, "width_of_hyperbolic_range_eV": 0.0, "absorption_of_a_small_sphere_in_water_um2_per_um3": {"400 to 700 nm": 13, "700 to 1350 nm": 3.4}, "mean_interband_ε2_from_800_to_2500_nm": 40}, "structure": {"cell": {"a": 3.964, "c": 15.968}, "sites": [["Ti", "1a", 0, 0, 0], ["Pd", "1c", 0.5, 0.5, 0], ["Pd", "1d", 0.5, 0.5, 0.5], ["Pd", "2h", 0.5, 0.5, 0.2442], ["Pd", "4i", 0, 0.5, 0.1171], ["Pd", "4i", 0, 0.5, 0.3727], ["In", "1b", 0, 0, 0.5], ["In", "2g", 0, 0, 0.2478]], "relaxed_in": "r²SCAN", "starting_structure": "a calculated one from the Alexandria database"}, "ground_state": {"method": "r²SCAN", "program": "dft", "energy_above_hull_meV_per_atom": 16, "magnetic_order": "none"}, "notes_on_the_results": {"notes": ["The free electrons' plasma energy is 3.58 eV (4.1 across c and 2.3 along c). The plasmon is given for light polarised across c, where the crystal conducts best. That polarisation's ε₁ first rises through zero at 0.88 eV, but with an ε₂ of 31 that is too damped to count as a plasmon. That polarisation has no plasmon up to 24 eV.", "Up to 8 eV, the mean ε₂ of the transitions between bands has a local peak of 45 at 1.6 eV. For light polarised across c, the ε₂ of the transitions between bands is already over 1 at 0.3 eV, the lowest energy that is looked at, so no onset is given.", "The absorption of a small sphere of it in water has no strong, clear peak between 0.5 and 5 eV, but rises to 93 μm² per μm³ by 5 eV. The sphere's plasmon needs ε₁ near −3.5 and a small ε₂.", "From 0.39 eV to 0.57 eV, ε₁ is negative for one polarisation and positive for another, and that is the widest of several such stretches. But to count as hyperbolic it has to be larger in size than ε₂ in both, and no such range is 0.05 eV wide. Within that stretch it comes nearest at 0.52 eV, where ε is −37 + 68i across c and 10 + 100i along c."]}, "run_times": {"this_property": ["r²SCAN single point with independent-particle optics (16 atoms, 256 k-points, 128-point k-mesh for the optics, 276 bands, k·p interpolation between the k-points): 4.0 min on 4 vCPUs (AMD EPYC)."]}}